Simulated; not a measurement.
{"material": "amorphous Nb₀.₆P₀.₄O₂.₅ on 4H-SiC", "family": "amorphous insulators on GaN and silicon carbide", "design": {"channel": "4H-SiC", "host": "Nb", "guest": "P", "share": 0.4, "nitrogen": 0}, "what": "one cell of amorphous Nb₀.₆P₀.₄O₂.₅", "formula": "Nb18O75P12", "method": "Quenched from the melt with the learned potential PET-MAD, which also gave the vibrations, and relaxed with its cell in r²SCAN (our DFT code). The gap with vibrations is from one snapshot, so its difference from the gap at rest is noisy. A gap is at Γ. It passes over one filled level for every 20 anions, and up to as many empty ones that are spread over fewer than ten atoms. The number of empty levels that are passed over is 1 in r²SCAN, 1 in HSE06, and in dielectric-dependent PBE0 1 at rest and 2 in the snapshot. So those four gaps may not all end on the same level. With 1 empty level passed over in each, and the same filled ones, the gaps would be 3.46, 4.52, 5.94 and 5.74 eV. Our DFT code is version 0.2.0, and VASP is version 6.6.1, in our patched build r10. PET-MAD gives forces in two ways, as the gradient of its energy and by a quicker direct prediction, which needn't agree with it. This cell was quenched with the gradient, and the glasses in the method's own check against measurements with the direct forces. The optical permittivity is from r²SCAN in VASP.", "check_against_measurements": {"summary": "Barriers for holes were compared with 18 photoemission values from three groups, mostly of simple oxides on GaN. A change of insulator within one group's values was 0.63 eV off, against 1.03 eV for predicting no change, but among the metal oxides alone it was hardly better than predicting no change. Barriers for electrons failed the same check (1.6 eV off, no better than no change), and oxynitrides, the interface's own dipole and the other properties are unchecked.", "properties": {"barrier for holes": {"bar": "missed, with an error in a change of 0.63 eV, where 0.5 was allowed and predicting no change gives 1.03", "least_change_taken_as_resolved": "0.65 eV"}}, "failed": {"barrier for electrons": "an error in a change of 1.63 eV, against a bar of 0.50 and 1.60 for predicting no change"}}, "known_limit": "Against 12 measured cases on GaN and SiC, ten of this method's conduction edges were within about 0.8 eV, as often high as low. MgO's was about 3 eV too low, and that of an oxide of Al and Ti 1.5 eV too high. So a change in the barrier for electrons between insulators was no better than predicting none.", "caveats": ["By our own rule, a cell is partly crystallised if its cations' strongest Bragg peak is over half a perfect crystal's. Glassy ones have 0.15 to 0.4 of it, and some lie between.", "The hybrid's gaps of these glasses can miss those of real films by about 2 eV either way. Silica's is 9.9 eV against a measured 8.9 (Afanas'ev and Stesmans, 2000), and MgO's barriers on GaN are 2.3 eV for holes and 0.1 for electrons, against a measured 1.2 and 2.8 (Supardan and colleagues, 2019)."], "quench_ps": 13.8, "partly_crystallised": false, "density_g_cm3": 3.038, "optical_permittivity_zz": 3.112, "gap_ev": {"r2scan": 3.459, "hse06": 4.52, "dielectric_dependent_pbe0": 5.939, "dielectric_dependent_pbe0_with_vibrations": 5.927}, "cations": {"Nb": {"anions_around": 5.5, "median_bond_angstrom": 1.983}, "P": {"anions_around": 4.0, "median_bond_angstrom": 1.532}}, "largest_force_left_ev_angstrom": 0.046, "structure_from_learned_potential": {"lattice_angstrom": [[12.246, 0.0, 0.0], [0.0, 12.246, 0.0], [0.0, 0.0, 12.246]], "sites_fractional": [["Nb", 0.7898, 0.2127, 0.0163], ["O", 0.8459, 0.0685, 0.2758], ["P", 0.6542, 0.8503, 0.7364], ["O", 0.8649, 0.6543, 0.3761], ["Nb", 0.374, 0.8467, 0.6817], ["O", 0.4344, 0.0097, 0.5843], ["O", 0.4742, 0.1601, 0.1301], ["P", 0.4996, 0.2882, 0.5777], ["O", 0.6871, 0.7978, 0.0833], ["O", 0.2706, 0.8717, 0.4177], ["P", 0.0357, 0.7417, 0.7628], ["O", 0.5761, 0.554, 0.5746], ["O", 0.4213, 0.0869, 0.3925], ["O", 0.5795, 0.4912, 0.3746], ["O", 0.232, 0.9022, 0.6281], ["O", 0.9505, 0.808, 0.6984], ["O", 0.4598, 0.77, 0.119], ["Nb", 0.3603, 0.7231, 0.4147], ["O", 0.7202, 0.3253, 0.9443], ["O", 0.0036, 0.4138, 0.4217], ["O", 0.8563, 0.2856, 0.6209], ["P", 0.4409, 0.184, 0.0122], ["O", 0.0123, 0.9887, 0.5759], ["Nb", 0.7726, 0.7518, 0.9692], ["Nb", 0.8873, 0.9207, 0.6004], ["O", 0.4671, 0.3889, 0.5092], ["P", 0.7474, 0.06, 0.7837], ["O", 0.6007, 0.2328, 0.5291], ["O", 0.9384, 0.2139, 0.9578], ["O", 0.6289, 0.611, 0.1988], ["O", 0.6095, 0.1369, 0.2992], ["O", 0.4159, 0.7837, 0.5375], ["O", 0.8469, 0.2621, 0.1506], ["O", 0.0264, 0.6109, 0.5187], ["Nb", 0.9706, 0.9739, 0.261], ["O", 0.9256, 0.4023, 0.7741], ["O", 0.2433, 0.0783, 0.8892], ["P", 0.3792, 0.0888, 0.5121], ["Nb", 0.0071, 0.3323, 0.8974], ["O", 0.4004, 0.2115, 0.557], ["O", 0.2544, 0.0865, 0.5056], ["O", 0.4371, 0.068, 0.9561], ["Nb", 0.6008, 0.35, 0.8379], ["Nb", 0.7481, 0.1867, 0.2523], ["O", 0.2237, 0.6625, 0.4971], ["Nb", 0.1696, 0.9456, 0.4941], ["O", 0.3818, 0.9607, 0.7994], ["O", 0.7236, 0.3929, 0.7342], ["Nb", 0.5896, 0.7579, 0.2143], ["O", 0.9289, 0.4397, 0.9979], ["O", 0.2955, 0.7417, 0.2642], ["O", 0.1416, 0.3497, 0.963], ["O", 0.7982, 0.0501, 0.5339], ["O", 0.078, 0.9965, 0.3658], ["P", 0.8372, 0.7736, 0.3577], ["O", 0.7202, 0.786, 0.317], ["O", 0.3303, 0.2376, 0.0105], ["O", 0.9154, 0.822, 0.2701], ["O", 0.7912, 0.4551, 0.3802], ["O", 0.8559, 0.8419, 0.4629], ["P", 0.5151, 0.5128, 0.481], ["O", 0.0871, 0.2433, 0.7994], ["O", 0.798, 0.5969, 0.988], ["O", 0.4966, 0.7429, 0.3355], ["P", 0.8383, 0.3934, 0.6868], ["Nb", 0.4859, 0.0508, 0.2511], ["O", 0.8512, 0.4874, 0.6059], ["O", 0.667, 0.3431, 0.2231], ["O", 0.4095, 0.5708, 0.4439], ["O", 0.7831, 0.2332, 0.4057], ["O", 0.5666, 0.9321, 0.2335], ["P", 0.8874, 0.5392, 0.0598], ["O", 0.9807, 0.6207, 0.0762], ["Nb", 0.9146, 0.5126, 0.4596], ["Nb", 0.7553, 0.1891, 0.5455], ["O", 0.5166, 0.3119, 0.6971], ["Nb", 0.6973, 0.4794, 0.2659], ["O", 0.118, 0.6966, 0.6717], ["Nb", 0.2271, 0.2413, 0.8756], ["O", 0.1045, 0.8058, 0.8458], ["O", 0.7004, 0.1292, 0.1065], ["O", 0.553, 0.4724, 0.8749], ["P", 0.1139, 0.6947, 0.5418], ["O", 0.6534, 0.9709, 0.7895], ["O", 0.0281, 0.995, 0.1357], ["P", 0.3373, 0.9976, 0.9071], ["O", 0.8505, 0.0072, 0.7382], ["O", 0.7047, 0.1523, 0.7118], ["O", 0.3526, 0.9655, 0.2021], ["O", 0.702, 0.7786, 0.8297], ["O", 0.1779, 0.7801, 0.0804], ["O", 0.9853, 0.6515, 0.8306], ["O", 0.1757, 0.5973, 0.9473], ["Nb", 0.3184, 0.8281, 0.1411], ["O", 0.7638, 0.0965, 0.9001], ["O", 0.5235, 0.2473, 0.9436], ["Nb", 0.0908, 0.701, 0.9791], ["O", 0.7296, 0.8512, 0.6404], ["O", 0.0765, 0.804, 0.498], ["O", 0.3295, 0.7363, 0.7519], ["O", 0.3148, 0.9086, 0.9873], ["O", 0.8982, 0.815, 0.9818], ["O", 0.3142, 0.2974, 0.7834], ["O", 0.5385, 0.8215, 0.7166], ["O", 0.8299, 0.5087, 0.166]]}, "structure_after_r2scan": {"lattice_angstrom": [[12.07, 0.14, -0.322], [0.14, 12.35, 0.306], [-0.322, 0.306, 11.913]], "sites_fractional": [["Nb", 0.842, 0.1745, 0.0422], ["O", 0.8456, 0.0794, 0.3168], ["P", 0.6623, 0.8539, 0.7349], ["O", 0.8995, 0.6802, 0.365], ["Nb", 0.3783, 0.8316, 0.6894], ["O", 0.4347, 0.991, 0.5833], ["O", 0.4629, 0.156, 0.1226], ["P", 0.4938, 0.269, 0.5848], ["O", 0.6765, 0.8006, 0.079], ["O", 0.2667, 0.8582, 0.4161], ["P", 0.0391, 0.7452, 0.774], ["O", 0.5874, 0.5272, 0.5491], ["O", 0.4136, 0.0817, 0.3883], ["O", 0.5511, 0.4604, 0.3501], ["O", 0.2321, 0.8859, 0.6282], ["O", 0.9451, 0.7964, 0.6959], ["O", 0.4395, 0.7809, 0.1144], ["Nb", 0.3568, 0.7124, 0.4194], ["O", 0.7697, 0.2759, 0.9297], ["O", 0.9878, 0.4423, 0.3812], ["O", 0.8911, 0.2796, 0.6217], ["P", 0.4484, 0.1769, 0.9945], ["O", 0.0146, 0.9799, 0.5669], ["Nb", 0.7752, 0.7594, 0.9781], ["Nb", 0.8836, 0.9248, 0.5962], ["O", 0.4565, 0.3715, 0.5108], ["P", 0.7697, 0.0452, 0.8025], ["O", 0.5963, 0.2149, 0.5396], ["O", 0.9884, 0.2285, 0.9916], ["O", 0.6111, 0.6099, 0.181], ["O", 0.6027, 0.1309, 0.3003], ["O", 0.4195, 0.7644, 0.5453], ["O", 0.8601, 0.2541, 0.1691], ["O", 0.0326, 0.5969, 0.5433], ["Nb", 0.9463, 0.9924, 0.2545], ["O", 0.905, 0.4113, 0.7841], ["O", 0.2457, 0.0963, 0.8485], ["P", 0.3749, 0.0754, 0.5102], ["Nb", 0.0138, 0.3494, 0.9065], ["O", 0.3944, 0.193, 0.5596], ["O", 0.248, 0.0715, 0.4994], ["O", 0.4307, 0.0598, 0.951], ["Nb", 0.639, 0.311, 0.8347], ["Nb", 0.7325, 0.1986, 0.2572], ["O", 0.2273, 0.6542, 0.516], ["Nb", 0.164, 0.9328, 0.4883], ["O", 0.3748, 0.9453, 0.8026], ["O", 0.724, 0.3549, 0.6875], ["Nb", 0.5678, 0.7607, 0.204], ["O", 0.944, 0.4512, 0.0133], ["O", 0.2783, 0.7394, 0.2589], ["O", 0.1619, 0.3777, 0.931], ["O", 0.8006, 0.0626, 0.5456], ["O", 0.0757, 0.9883, 0.3442], ["P", 0.8302, 0.7853, 0.3484], ["O", 0.71, 0.7655, 0.3204], ["O", 0.3491, 0.2499, 0.9642], ["O", 0.8803, 0.8505, 0.2489], ["O", 0.7619, 0.51, 0.3837], ["O", 0.8496, 0.8543, 0.4526], ["P", 0.507, 0.4882, 0.4659], ["O", 0.0694, 0.2606, 0.7917], ["O", 0.8087, 0.6088, 0.9947], ["O", 0.4865, 0.7323, 0.3333], ["P", 0.8467, 0.3845, 0.674], ["Nb", 0.4756, 0.0438, 0.2473], ["O", 0.8554, 0.48, 0.5908], ["O", 0.6704, 0.3437, 0.2118], ["O", 0.3988, 0.5556, 0.4375], ["O", 0.7708, 0.2531, 0.4163], ["O", 0.5618, 0.9268, 0.2311], ["P", 0.8993, 0.5457, 0.0752], ["O", 0.9952, 0.6256, 0.0955], ["Nb", 0.9125, 0.5344, 0.4465], ["Nb", 0.7601, 0.2031, 0.5608], ["O", 0.5128, 0.2862, 0.708], ["Nb", 0.6798, 0.4861, 0.2566], ["O", 0.1252, 0.6983, 0.6908], ["Nb", 0.2237, 0.261, 0.836], ["O", 0.0947, 0.8256, 0.8533], ["O", 0.7153, 0.1232, 0.1182], ["O", 0.6076, 0.4368, 0.8735], ["P", 0.1158, 0.6856, 0.5569], ["O", 0.6651, 0.9673, 0.7946], ["O", 0.9479, 0.0531, 0.1136], ["P", 0.3237, 0.0039, 0.8947], ["O", 0.8647, 0.9894, 0.7464], ["O", 0.729, 0.1497, 0.7388], ["O", 0.3447, 0.9601, 0.1999], ["O", 0.7284, 0.7765, 0.8225], ["O", 0.1125, 0.8508, 0.1129], ["O", 0.0065, 0.6567, 0.8585], ["O", 0.2208, 0.7065, 0.0282], ["Nb", 0.2803, 0.8324, 0.1359], ["O", 0.8001, 0.0557, 0.9246], ["O", 0.5523, 0.2169, 0.9419], ["Nb", 0.077, 0.7451, 0.0088], ["O", 0.7221, 0.8625, 0.6283], ["O", 0.0727, 0.7916, 0.4985], ["O", 0.3427, 0.7208, 0.7678], ["O", 0.2767, 0.9308, 0.9832], ["O", 0.9057, 0.8188, 0.0013], ["O", 0.2834, 0.3182, 0.7227], ["O", 0.5454, 0.8203, 0.728], ["O", 0.8357, 0.513, 0.1773]]}, "run_times": ["r²SCAN and HSE06 on the channel's crystal in our DFT code (8 atoms): 8 s on 16 vCPUs (Intel Xeon).", "melt and quench of the insulator on the channel with PET-MAD, 10 runs (278 atoms): 861 to 1,736 s each on 16 vCPUs (AMD EPYC, Intel Xeon).", "r²SCAN relaxation of the stack in our DFT code, 10 runs (374 atoms): 336 to 1,596 s each on 16 vCPUs (AMD EPYC, Intel Xeon).", "melt, quench and vibrations of the glass with PET-MAD, on its energy's gradient, 6 runs (105 atoms): 3,586 to 3,912 s each on 4 vCPUs (AMD EPYC).", "r²SCAN relaxation of the glass in our DFT code, 6 runs (105 atoms): 313 to 820 s each on 16 vCPUs (AMD EPYC, Intel Xeon).", "levels of the glass in our DFT code, once with HSE06 and twice with dielectric-dependent PBE0, 6 runs (105 atoms): 269 to 720 s each on 16 vCPUs (AMD EPYC, Intel Xeon)."]}